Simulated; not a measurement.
{"material": "amorphous Sn₄₃Ga₃₆Si₂₁ oxide", "family": "amorphous oxide semiconductors", "design": {"base": "Sn", "second": "Ga", "second_percent": 36, "third": "Si", "third_percent": 21, "fourth": null, "fourth_percent": 0}, "nominal_atomic_percent": {"Ga": 12.77, "O": 64.54, "Si": 7.45, "Sn": 15.25}, "method": "One cell of this glass, which learned potentials quenched from the melt and DFT then relaxed. One cell's values scatter about the glass's. Springs kept the hot anions from pairing. So fast a quench leaves more disorder than a real glass has, and the composition may really crystallise or unmix. VASP then calculated the cells in r²SCAN+rVV10 at one k-point, without spin. A cell counts as relaxed if no force is over 0.15 eV/Å. A learned potential proposes how the ions follow a strain or a field, and directions in which it slides are pinned. That can leave one cell's modulus a fifth too high. The moduli are Voigt's averages, an upper bound. Neighbours are counted within 1.32 times the cation's usual distance to its three nearest anions, and their means are over the cations. The mean bond length averages each kind of bond's median. The formation energy is from the elements' crystals and molecules, whose runs had their own cutoff and k-meshes, with no correction. The electrons' responses are plain r²SCAN's. The spectrum is of independent electrons on a finer mesh, with the empty bands raised by HSE06's shift. Tauc's line is fitted where α is 30,000 to 200,000 per cm, and no gap is given where it ends well below the cells' lowest transitions. The index is at 633 nm, from ε∞ in a finite field, with that spectrum's dispersion.", "check_against_measurements": {"summary": "Against measurements on dense films and bulk glasses of oxides and oxynitrides, this method's mean error, and its root-mean-square error in a change, were: density 1% low and 5% (45 cases); Young's modulus 18% low and 21% (29 cases); index 1% high and 3% (34 cases); dielectric constant κ 3% low and 37% (76 cases); Tauc gap 13% low and 23% (31 cases, and 1 with no value). Over amorphous materials of all sorts, they were 1% high and 2% for 50 bond lengths, and 1% high and 13% for 53 coordination numbers. No formation energy or thermal conductivity was compared.", "properties": {"density": {"bar": "met", "least_change_taken_as_resolved": "12%"}, "Young's modulus": {"bar": "missed, with an error in a change of 21% (23% among films), against a bar of 11% and 64% for predicting no change", "least_change_taken_as_resolved": "26%"}, "refractive index": {"bar": "missed, with an error in a change of 4.1% among films, against a bar of 3.5% and 19% for predicting no change", "least_change_taken_as_resolved": "7%"}, "dielectric constant κ": {"bar": "missed, with an error in a change of 37% (45% among films), against a bar of 15% and 90% for predicting no change", "least_change_taken_as_resolved": "57%"}, "mean bond length": {"bar": "missed, with an error in a change of 2.7% among films, against a bar of 2% and 22% for predicting no change", "least_change_taken_as_resolved": "4%"}, "mean coordination number": {"bar": "missed, with an error in a change of 13% (15% among films), against a bar of 10% and 69% for predicting no change", "least_change_taken_as_resolved": "17%"}}}, "atoms_in_the_cell": {"Ga": 14, "O": 65, "Si": 7, "Sn": 15}, "density_g_per_cm3": 4.907, "youngs_modulus_gpa": 96.39, "mean_coordination": 4.972, "mean_bond_length_angstrom": 1.947, "formation_energy_ev_per_atom": -2.022, "bulk_modulus_gpa": 81.662, "shear_modulus_gpa": 36.98, "failures": [], "structure_from_the_learned_potential": {"cubic_cell_side_angstrom": 11.079, "positions_angstrom": {"Ga": [[5.865, 2.875, 0.29], [2.957, 2.948, 2.485], [5.916, 3.974, 8.364], [1.18, 0.32, 3.235], [8.782, 2.329, 2.003], [1.567, 0.077, 8.272], [1.135, 8.241, 1.873], [10.707, 3.588, 10.428], [10.971, 3.727, 7.494], [3.761, 8.956, 0.329], [5.411, 2.461, 3.532], [0.388, 7.118, 10.396], [10.793, 10.421, 0.221], [2.42, 7.948, 8.451]], "O": [[6.455, 7.722, 6.269], [0.7, 9.397, 3.365], [2.392, 2.179, 0.159], [9.551, 2.416, 0.329], [8.494, 5.457, 5.059], [2.752, 4.733, 2.194], [8.028, 0.576, 2.281], [1.344, 3.127, 6.146], [3.503, 7.785, 9.996], [3.76, 3.04, 4.302], [1.014, 6.908, 8.776], [5.287, 9.873, 8.768], [5.658, 4.862, 0.716], [0.044, 0.73, 7.614], [3.013, 1.227, 8.629], [4.7, 2.689, 9.933], [10.397, 7.288, 2.286], [3.147, 7.71, 4.417], [4.106, 10.078, 5.709], [10.357, 5.354, 6.93], [4.63, 2.454, 1.857], [3.957, 3.779, 7.735], [7.91, 8.766, 3.55], [5.541, 9.467, 3.283], [7.066, 9.587, 0.882], [3.033, 4.939, 10.62], [9.916, 2.812, 6.154], [3.513, 10.803, 10.972], [2.957, 0.256, 3.431], [2.902, 8.882, 1.951], [7.133, 3.029, 1.657], [0.647, 4.265, 0.637], [9.136, 10.359, 4.939], [9.301, 2.731, 3.703], [7.857, 6.853, 1.267], [9.678, 9.814, 1.734], [6.518, 1.044, 10.637], [0.54, 8.793, 0.119], [1.017, 3.688, 9.002], [8.328, 0.6, 8.082], [4.51, 5.614, 5.458], [10.224, 7.475, 5.198], [5.562, 5.715, 8.884], [7.109, 3.406, 9.714], [6.578, 3.915, 4.021], [2.122, 5.725, 5.963], [5.109, 7.694, 0.802], [2.283, 9.616, 7.896], [1.271, 2.355, 2.891], [3.698, 7.53, 7.101], [9.063, 4.871, 2.003], [10.954, 4.99, 4.339], [7.861, 1.462, 5.81], [1.078, 0.144, 1.35], [9.062, 11.037, 10.793], [0.958, 0.207, 10.075], [1.6, 6.689, 0.821], [9.985, 6.21, 10.913], [6.302, 6.456, 3.379], [0.138, 0.958, 4.631], [9.729, 3.105, 8.94], [5.901, 0.952, 4.282], [6.756, 10.36, 6.328], [6.785, 4.266, 6.665], [5.848, 1.515, 7.715]], "Si": [[2.095, 0.609, 0.13], [10.141, 5.884, 5.43], [9.433, 6.322, 1.35], [7.055, 0.709, 7.055], [3.31, 6.766, 5.684], [1.984, 5.11, 0.859], [8.315, 10.522, 1.129]], "Sn": [[4.903, 0.651, 9.358], [0.19, 3.041, 4.418], [3.621, 9.567, 3.872], [4.733, 6.178, 10.551], [6.553, 8.136, 2.145], [7.133, 10.555, 4.228], [9.912, 0.681, 6.148], [8.335, 1.786, 9.768], [7.044, 4.99, 2.186], [5.162, 9.067, 6.966], [9.905, 8.775, 3.73], [2.857, 3.168, 9.412], [6.482, 5.979, 5.424], [3.147, 3.99, 5.934], [8.124, 3.42, 5.302]]}}, "structure_relaxed_by_dft": {"cubic_cell_side_angstrom": 11.056, "positions_angstrom": {"Ga": [[5.849, 2.852, 0.298], [2.938, 2.908, 2.45], [5.894, 3.948, 8.357], [1.171, 0.323, 3.239], [8.773, 2.334, 2.015], [1.57, 0.078, 8.245], [1.138, 8.225, 1.867], [10.648, 3.666, 10.432], [10.941, 3.739, 7.5], [3.762, 8.937, 0.308], [5.395, 2.451, 3.517], [0.405, 7.072, 10.377], [10.777, 10.403, 0.206], [2.412, 7.901, 8.409]], "O": [[6.428, 7.718, 6.229], [0.709, 9.385, 3.365], [2.404, 2.18, 0.177], [9.531, 2.433, 0.338], [8.48, 5.456, 5.053], [2.781, 4.718, 2.216], [8.0, 0.568, 2.287], [1.334, 3.127, 6.157], [3.497, 7.754, 9.96], [3.739, 3.021, 4.287], [1.013, 6.842, 8.743], [5.273, 9.86, 8.743], [5.634, 4.846, 0.727], [0.015, 0.694, 7.621], [3.005, 1.238, 8.604], [4.692, 2.701, 9.898], [10.377, 7.271, 2.269], [3.153, 7.705, 4.377], [4.074, 10.073, 5.688], [10.334, 5.367, 6.923], [4.619, 2.407, 1.834], [3.934, 3.784, 7.716], [7.901, 8.74, 3.533], [5.537, 9.448, 3.264], [7.069, 9.542, 0.856], [3.028, 4.923, 10.612], [9.88, 2.81, 6.166], [3.524, 10.791, 10.942], [2.962, 0.289, 3.403], [2.898, 8.887, 1.929], [7.109, 3.009, 1.68], [0.665, 4.235, 0.687], [9.119, 10.344, 4.925], [9.283, 2.711, 3.722], [7.851, 6.817, 1.246], [9.669, 9.81, 1.734], [6.501, 1.032, 10.618], [0.53, 8.76, 0.104], [1.006, 3.718, 9.013], [8.307, 0.625, 8.053], [4.502, 5.592, 5.42], [10.214, 7.475, 5.179], [5.552, 5.698, 8.871], [7.103, 3.408, 9.716], [6.562, 3.912, 4.022], [2.111, 5.716, 5.925], [5.103, 7.67, 0.799], [2.291, 9.585, 7.878], [1.237, 2.347, 2.878], [3.699, 7.502, 7.062], [9.042, 4.838, 2.035], [10.936, 4.983, 4.326], [7.827, 1.465, 5.778], [1.082, 0.138, 1.348], [9.043, 11.034, 10.766], [0.97, 0.211, 10.05], [1.614, 6.67, 0.836], [9.993, 6.101, 10.894], [6.294, 6.445, 3.369], [0.156, 0.955, 4.664], [9.694, 3.129, 8.926], [5.865, 0.937, 4.276], [6.732, 10.341, 6.304], [6.769, 4.258, 6.662], [5.827, 1.531, 7.699]], "Si": [[2.101, 0.61, 0.136], [10.127, 5.887, 5.418], [9.422, 6.276, 1.354], [7.028, 0.716, 7.027], [3.304, 6.749, 5.638], [1.997, 5.091, 0.889], [8.298, 10.503, 1.121]], "Sn": [[4.891, 0.657, 9.343], [0.19, 3.037, 4.423], [3.619, 9.571, 3.841], [4.72, 6.157, 10.535], [6.548, 8.107, 2.134], [7.121, 10.538, 4.202], [9.87, 0.691, 6.147], [8.323, 1.794, 9.754], [7.02, 4.973, 2.183], [5.137, 9.059, 6.939], [9.889, 8.77, 3.717], [2.84, 3.17, 9.394], [6.47, 5.966, 5.411], [3.137, 3.979, 5.912], [8.105, 3.424, 5.303]]}}, "run_times": ["melt and quench on the learned potential PET-MAD-S 1.6 (with VASP's single points, to correct its pressure), 6 runs (96 to 101 atoms): 2,018 to 4,549 s each on 16 vCPUs (AMD EPYC, Intel Xeon).", "r²SCAN+rVV10 relaxation in VASP, 6 runs (96 to 101 atoms): 611 to 2,996 s each on 16 vCPUs (AMD EPYC, Intel Xeon).", "r²SCAN response to a field in VASP, 4 runs (96 to 101 atoms): 1,898 to 2,483 s each on 16 vCPUs (AMD EPYC).", "r²SCAN+rVV10 force constants in VASP, 4 runs (96 to 101 atoms): 1,352 to 1,745 s each on 16 vCPUs (AMD EPYC, Intel Xeon).", "r²SCAN+rVV10 elastic constants in VASP, 6 runs (96 to 101 atoms): 1,845 to 2,884 s each on 16 vCPUs (AMD EPYC, Intel Xeon).", "HSE06 levels in VASP, 4 runs (96 to 101 atoms): 262 to 314 s each on 16 vCPUs (AMD EPYC, Intel Xeon).", "r²SCAN optical spectrum in VASP, 4 runs (96 to 101 atoms): 1,517 to 2,414 s each on 16 vCPUs (AMD EPYC, Intel Xeon)."]}